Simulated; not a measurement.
{"formula": "RbCaF3", "space_group": "Pm-3m", "property": "relaxed structure and ground state", "method": {"name": "vdW-DF2", "program": "VASP 6.6.1", "in_general": "The crystal is relaxed with density functional theory in VASP, a plane-wave PAW code, using vdW-DF2, a nonlocal van der Waals functional, with spin. DFT starts from a learned potential's guess (PET-MAD or PET-OMat) where that lies near the starting structure, and from the starting structure too where the guess goes far. A few collinear magnetic orders are tried wherever a moment survives, and the relaxation keeps the starting symmetry unless such an order lowers it. All this is at 0 K, for perfectly ordered crystals, without zero-point energy, spin–orbit coupling or a Hubbard U. VASP gives the energies, forces and stresses, and our own optimiser moves the atoms and the cell, with the stress corrected for the finite cutoff."}, "structure": {"cell": {"a": 4.525}, "sites": [["Rb", "1a", 0, 0, 0], ["Ca", "1b", 0.5, 0.5, 0.5], ["F", "3c", 0, 0.5, 0.5]], "relaxed_in": "vdW-DF2", "starting_structure": "a measured one from the Crystallography Open Database", "before_relaxation": {"space_group": "Pm-3m", "cell": {"a": 4.445}, "sites": [["Rb", "1a", 0, 0, 0], ["Ca", "1b", 0.5, 0.5, 0.5], ["F", "3c", 0, 0.5, 0.5]]}}, "values": {"volume_Å3_per_atom": 18.53, "density_g_per_cm3": 3.27, "formation_energy_eV_per_atom": -3.791, "band_gap_eV": 6.22, "least_direct_gap_eV": 6.36, "magnetic_order": "none"}, "measured": ["Measured at an unlisted temperature: a = 4.445 Å (Journal of Physics C 14, 1713, 1981; COD 1530112). The relaxed volume is 5.5% larger."], "notes_on_the_results": {"notes": ["Relaxed RbCaF₃: space group Pm-3m, 5 atoms in the primitive cell, 18.53 Å³ per atom, 3.27 g/cm³", "Neighbours: Rb has 12 F at 3.20 Å [RbF₁₂ cuboctahedron]. Ca has 6 F at 2.26 Å [CaF₆ octahedron]. F has 2 Ca at 2.26 Å (180° apart) and 4 Rb at 3.20 Å. The shortest Rb–Ca distance is 3.92 Å.", "Formation energy: −3.791 eV per atom, from bcc Rb (space group Im-3m), fcc Ca (space group Fm-3m) and F₂ molecules.", "Magnetism: no moments survive from a start with parallel spins.", "Band gap (vdW-DF2): 6.22 eV, indirect, from R to Γ. The least direct gap is 6.36 eV, at Γ."]}, "run_times": {"this_calculation": ["VASP, vdW-DF2 single point, 2 runs (5 atoms): 28 s (54 k-points, spin-polarised, light settings) and 30 s (256 k-points) on 16 vCPUs (AMD EPYC).", "The learned potential PET-OMat, finite-difference Hessian to precondition DFT's relaxation (5 atoms): 7 s on 4 vCPUs (AMD EPYC).", "VASP, vdW-DF2 relaxation (5 atoms, 54 k-points, 3 steps): 38 s on 16 vCPUs (AMD EPYC).", "VASP, vdW-DF2 single point with band energies (5 atoms, 5×5×5 k-mesh, bands at 67 k-points): 29 s on 16 vCPUs (AMD EPYC).", "Together these used 34 vCPU-minutes."]}}